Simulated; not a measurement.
{"material": "amorphous C₆₁B₁₉H₁₂N₈ at 2.647 g/cm³", "nominal_atomic_percent": {"B": 19.0, "C": 61.0, "H": 12.0, "N": 8.0}, "how_its_cells_were_made": "Learned potentials (NEPs) cooled 6 melts of about 109 atoms (starting temperature 4000 K) at 8.8 to 140 K/ps, at the stated density. Of several coolings of each, the amorphous one of lowest energy was annealed by the learned potential PET-MAD. The amorphous ones were 5 from NEP89. VASP, in r²SCAN+rVV10 without spin, then relaxed each glass's atoms at 0 K. Springs hindered gas molecules from forming while it was hot. The density is an input. So fast a quench leaves far more dangling bonds than a real film has, and the composition may really crystallise or unmix.", "remarks": ["Some of these results are doubtful; see the notes after them."], "cell": "Number 4 of 5. One cell's values scatter about the glass's.", "atoms_in_the_cell": {"B": 20, "C": 66, "H": 13, "N": 9}, "structure": {"method": "A learned potential's quench, last relaxed in r²SCAN+rVV10 by our DFT code.", "cubic_cell_side_angstrom": 8.964, "positions_angstrom": {"B": [[2.61, 8.9, 1.56], [0.62, 0.64, 8.02], [0.63, 4.0, 2.09], [4.85, 8.95, 2.54], [8.58, 0.44, 5.56], [3.63, 6.77, 5.33], [0.28, 7.53, 7.7], [6.45, 8.78, 0.53], [4.94, 8.66, 5.3], [8.58, 5.71, 5.0], [8.34, 4.18, 8.9], [5.76, 5.22, 7.77], [5.74, 6.86, 1.87], [6.91, 0.11, 3.9], [1.08, 7.03, 3.22], [0.99, 5.92, 1.0], [0.57, 1.6, 1.35], [2.44, 2.03, 6.65], [7.65, 6.07, 2.0], [5.95, 1.94, 1.14]], "C": [[5.61, 4.21, 3.19], [5.43, 0.43, 4.05], [2.5, 5.64, 7.35], [4.42, 8.55, 8.1], [7.88, 2.3, 7.23], [1.79, 3.39, 6.98], [3.61, 3.88, 1.9], [3.02, 5.75, 4.44], [7.24, 7.54, 3.84], [3.12, 1.54, 8.1], [3.9, 4.07, 8.37], [2.19, 1.44, 1.57], [8.95, 0.34, 1.98], [2.24, 8.0, 0.34], [0.06, 8.15, 1.31], [5.07, 6.37, 5.74], [0.11, 6.8, 1.95], [5.74, 1.55, 8.65], [2.75, 2.2, 0.42], [1.65, 4.52, 3.09], [6.75, 5.51, 0.89], [4.52, 5.48, 8.69], [7.06, 4.96, 8.62], [6.23, 2.88, 5.13], [1.51, 6.15, 6.55], [6.76, 7.88, 8.29], [5.73, 2.14, 6.24], [3.39, 8.34, 5.43], [7.27, 7.34, 6.17], [3.15, 1.48, 4.04], [0.61, 3.92, 6.39], [4.77, 4.59, 2.12], [8.15, 7.2, 4.96], [6.42, 2.06, 7.41], [2.72, 4.28, 7.45], [6.73, 5.09, 3.46], [4.42, 0.9, 8.3], [0.28, 0.58, 3.42], [1.21, 8.44, 3.99], [5.6, 7.92, 7.6], [7.69, 4.7, 4.4], [2.4, 6.5, 0.65], [3.17, 7.84, 8.05], [7.47, 3.56, 5.18], [0.86, 2.0, 3.46], [4.72, 1.74, 3.61], [0.46, 8.14, 5.28], [0.59, 5.26, 6.01], [2.48, 8.38, 6.76], [2.75, 8.92, 4.13], [0.75, 8.21, 8.94], [2.25, 2.1, 2.95], [2.59, 3.53, 2.84], [5.44, 3.02, 3.98], [8.33, 3.24, 6.2], [5.81, 7.63, 6.17], [7.77, 7.33, 7.43], [3.36, 8.39, 2.8], [3.33, 3.41, 0.6], [8.48, 2.72, 8.47], [1.96, 5.8, 3.58], [8.39, 0.89, 6.98], [5.21, 5.58, 1.12], [1.23, 7.59, 6.46], [3.28, 6.35, 8.34], [6.56, 6.54, 3.16]], "H": [[6.87, 2.58, 1.5], [6.44, 4.95, 5.93], [4.03, 1.74, 1.63], [3.17, 3.16, 5.14], [3.44, 4.76, 4.6], [0.73, 2.48, 4.42], [8.07, 2.62, 2.59], [3.48, 7.32, 2.85], [5.33, 6.25, 4.68], [3.04, 6.33, 1.51], [4.7, 1.86, 6.19], [4.64, 3.42, 7.92], [7.58, 0.29, 7.35]], "N": [[2.05, 0.76, 7.33], [5.59, 5.21, 6.39], [0.11, 2.67, 2.39], [2.98, 2.18, 5.28], [0.28, 1.81, 8.93], [5.72, 8.26, 1.58], [8.07, 0.86, 4.27], [0.46, 4.59, 0.81], [4.88, 1.51, 2.12]]}}, "density": {"method": "It's an input.", "g_per_cm3": 2.65}, "pressure": {"method": "The static pressure at that density, in r²SCAN+rVV10 by our DFT code.", "known_error": "It was within 1.5 GPa of VASP's in 19 films. It depends on the quench, and isn't a prediction of a deposited film's stress.", "caution": "Some of these results are doubtful; see the notes after them.", "gpa": 16.6, "notes_on_the_results": {"caution": ["At this density the quenched network is strongly compressed, so the values below aren't those of a film that is free of stress."]}}, "thermal_conductivity": {"method": "Calculated by the harmonic theory of Allen and Feldman, in r²SCAN+rVV10 without spin, by our plane-wave PAW DFT code. That relaxed the cell's atoms again at its volume, to 0.003 eV/Å, and found its force constants by perturbation theory, at 500 eV and the k-point (¼, ¼, ¼). They were interpolated to 4×4×4 wavevectors. The long-ranged forces of the Born charges are left out in this cell, where the filled and empty levels at that k-point, which may be a defect's, lie within 0.5 eV, and the levels there are smeared by 0.05 eV. A mode's diffusivity sums its couplings to the others by the heat flux, and we gave that sum's delta function a Gaussian's standard deviation of 2.7 meV, which is four spacings of the lower half of the modes. The modes have Bose–Einstein statistics, and the structure is frozen at every temperature. Anharmonicity, the long free paths of sound waves, any electrons' heat and a film's interfaces are left out.", "known_error": "It failed its check, and can read far too low. For 17 films of silicon nitride, silicon and carbon at room temperature, it gave a median 0.7 of the measured value, and 0.4 to 1.0 for eight in ten. It told them apart no better than one constant does. Hydrogenated silicon came out at a third of the measured value, and a bulk diamond-like carbon at under a tenth. Three carbon films read 0.8 to 1.5 at room temperature, and 0.4 to 0.9 at 100 K.", "cautions": ["Some of these results are doubtful; see the notes after them."], "at_300_k_w_per_m_k": 1.82, "along_x_y_and_z_at_300_k_w_per_m_k": [1.81, 1.83, 1.83], "by_temperature_w_per_m_k": {"100 K": 0.442, "150 K": 0.823, "200 K": 1.2, "250 K": 1.54, "300 K": 1.82, "400 K": 2.25, "500 K": 2.53, "600 K": 2.72}, "notes_on_the_results": {"cautions": ["In this cell, halving or doubling the Gaussian changes the value at 100 K by 20%."]}}, "notes_on_the_results": {"remarks": ["1 of the 6 melts ended with crystallites or stacked layers, and is left out."]}, "run_times": ["r²SCAN+rVV10 relaxation, perturbation theory and Allen–Feldman sums in our DFT code (108 atoms): 190 s on 16 vCPUs (AMD EPYC)."]}